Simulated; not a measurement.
{"formula": "CaCu2As2", "space_group": "I4/mmm", "property": "optical response and colour of a metal", "method": {"name": "r²SCAN", "program": "dft", "known_error": "In our tests on 21 metals, its reflectance near 633 nm missed the measured one by 4 percentage points in the median, but by 19 to 28 in copper, TiN and AuAl₂, and in an earlier test by 38 in VN."}, "notes": ["The spectrum is that of independent particles, without local fields or spin–orbit coupling. The free electrons' damping isn't calculated, but taken as 0.1 eV. The transitions between bands are smeared by 0.1 eV, and their lifetimes, which would smooth peaks and dips, are left out.", "r²SCAN puts the filled d bands of Cu too high, so any transitions from them begin too low, in a true metal by some tenths of an eV.", "The lowest plasmon is taken as the first energy at which ε₁ rises through zero with an ε₂ under 2, or under 5 if that zero is sharp. The strongest peak of energy loss can lie far higher. Over 8 eV ε₁ often grazes zero, so the plasmon can be many eV wide, and another zero could have counted. Its energy hasn't been tested against measurement."], "caution": "The crystal's structure or ground state is in some doubt; see the notes after the results.", "structure": {"cell": {"a": 4.08, "c": 10.71}, "sites": [["Ca", "2a", 0, 0, 0], ["Cu", "4d", 0, 0.5, 0.25], ["As", "4e", 0, 0, 0.3761]], "relaxed_in": "r²SCAN", "starting_structure": "a calculated one from the Materials Project"}, "values": {"unscreened_plasma_energy_of_free_electrons_eV": 4.0, "least_unscreened_plasma_energy_over_polarisations_eV": 3.92, "polarisation_of_plasmon_and_onset": "none, as they are those of the mean ε", "lowest_plasmon_eV": 15.29, "interband_onset_eV": null, "reflectance_percent": {"450 nm": 42, "550 nm": 42, "633 nm": 41, "650 nm": 41}, "permittivity_at_633_nm": {"ε1": -1.6, "ε2": 8.9}, "dip_in_reflectance": {"wavelength_nm": 630, "reflectance_percent": 41}, "interband_ε2": {"0.5 eV": 9.7, "0.75 eV": 14, "1 eV": 21, "1.25 eV": 29, "1.5 eV": 24, "2 eV": 8.2, "3 eV": 12, "5 eV": 7.9}, "plasmonic_quality_−ε1/ε2_at_633_nm": 0.18, "colour_CIELAB": {"L*": 71, "a*": 0, "b*": -1, "C*": 1}, "sunlight_absorbed_by_an_opaque_piece_percent": 52, "daylight_through_a_10_nm_film_percent": 41, "width_of_hyperbolic_range_eV": 0.0, "absorption_of_a_small_sphere_in_water_um2_per_um3": {"400 to 700 nm": 13, "700 to 1350 nm": 8.7}, "mean_interband_ε2_from_800_to_2500_nm": 20}, "ground_state": {"method": "r²SCAN", "program": "dft", "energy_above_hull_meV_per_atom": 28, "magnetic_order": "none"}, "notes_on_the_results": {"notes": ["A reflectance is a flat surface's at normal incidence, and the colour is that of its mirror reflection in daylight. They and ε are means over polarisations. The film is free-standing, and the sunlight is AM1.5G. The sphere is far smaller than the wavelength, and a value for a range is a mean over photon energy. The dip is the lowest clear local minimum from 390 to 750 nm, and its place is only rough.", "The crystal is so anisotropic that the film is calculated from the whole tensor of ε, and not from its mean. The film's value is the daylight that passes through flat grains which are much wider than the wavelength, averaged over all their orientations, for unpolarised light that falls face on. A single crystal 10 nm thick would pass 37 to 52%, depending on its orientation. A film whose grains are far smaller than its thickness would pass 39%, by Bruggeman's effective medium. We haven't tested either model of the grains against a measured film, and grains of a size between them can give a value outside both.", "The free electrons' plasma energy is 4.00 eV (4.0 across c and 3.9 along c). The mean ε₁ first rises through zero at 0.75 eV, but with an ε₂ of 18 that is too damped to count as a plasmon. The lowest zero that is sharp, or has little loss, is the plasmon at 15.29 eV.", "Up to 8 eV, the mean ε₂ of the transitions between bands has local peaks of 31 at 1.3 eV, 12 at 3.0 eV and 7.1 at 6.9 eV. It is already over 1 at 0.3 eV, the lowest energy that is looked at, so no onset is given. A clear window, in which it stays under 1 just above the plasmon, is looked for only where the plasmon lies under 5 eV.", "At 633 nm, by axis, ε is 6.0 + 4.6i across c and −17 + 17i along c. Depending on the polarisation, it reflects 24% across c and 74% along c, a contrast of 49 points by the unrounded values.", "Between 0.5 and 5 eV, a small sphere of it in water absorbs with its most prominent peak at 1.64 eV, where its cross-section for each volume is 11 μm² per μm³ and ε is 2.2 + 7.0i for the polarisation that absorbs most. By 5 eV that cross-section has risen further, to 61. The sphere's plasmon needs ε₁ near −3.5 and a small ε₂.", "From 1.35 eV to 4.17 eV, ε₁ is negative for one polarisation and positive for another, and that is the widest of several such stretches. But to count as hyperbolic it has to be larger in size than ε₂ in both, and no such range is 0.05 eV wide. Within that stretch it comes nearest at 1.96 eV, where ε is 6.0 + 4.6i across c and −17 + 17i along c.", "The remaining notes are on the crystal's structure and ground state.", "Another structure of this formula, one from Alexandria in space group P4/nmm, lies 18 meV per atom below the crystal."]}, "run_times": {"this_property": ["r²SCAN single point with independent-particle optics (5 atoms, 800 k-points, 400-point k-mesh for the optics, 72 bands, k·p interpolation between the k-points): 64 s on 4 vCPUs (Intel Xeon)."]}}